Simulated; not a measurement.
{"fragment": "SiI3", "formula": "SiI3", "face": "MnP-type RhSi(011)", "about": "Part of a network of reactions for the thermal atomic layer deposition of RhSi on itself. The slab was cut from the crystal at rev-vdW-DF2's lattice (a = 5.570, b = 3.107, c = 6.393 Å), and is 7.0 Å thick, with its lowest 50% of atoms held and Si outermost. In rev-vdW-DF2 it had the lowest surface energy of 38 endings of 9 low-index faces that aren't polar, each in its smallest cell, at chemical potentials midway between those of the film's equilibria with its two neighbouring solids. In rev-vdW-DF2's tests of this slab with Cl, CO and an adatom, a finer k-mesh than the energies' moved an energy of adsorption by up to 0.02 eV (1.2%), and more held layers by 0.05 eV (3.8%), where the percentages are of those energies' mean size. The film is taken to be this form of the crystal, though it may grow in another, or be amorphous.", "method": "Plane-wave PAW DFT. rev-vdW-DF2 made the structures and vibrations, from starts that learned potentials proposed, and r²SCAN+rVV10, optB88-vdW and RPBE are single points on those structures. optB88-vdW is close kin to rev-vdW-DF2, so their agreement shows little, and RPBE has no dispersion, so it binds large fragments too weakly. A star marks what is adsorbed. Each fragment is alone in its cell on a clean face, where a film that grows is crowded and rough. Energies are electronic, with no zero-point energy unless they say so. The slab is Rh48Si48, with its lowest 48 atoms held, in a cell of 1.58 nm² by 22.5 Å, with a dipole correction. Its k-mesh is 2×2 shifted for structures and 2×2 shifted for energies, which are extrapolated from a Gaussian smearing of 0.2 eV. Each energy had a search for lower electronic states. rev-vdW-DF2's also tested for a magnet, and the other methods have spin only where it found one. Free molecules and solids were relaxed in rev-vdW-DF2 too, in cells and meshes of their own, and each method has one cutoff for them and the slab. Atoms count as bonded within 1.22 times the sum of their covalent radii plus 0.1 Å, and hollows of different stacking aren't told apart. Wavenumbers are with the slab held still, so by the reduced mass the stretch of a bond to one of its atoms is too low, by up to about half where that atom is much the lighter.", "search": "The learned potential PET-MAD relaxed 112 starts, which were made by docking it at random sites. It then tried 64 changes to the lowest. Another learned potential relaxed 144 more starts. DFT relaxed 5 of the proposed structures.", "known_errors": ["Against 9 binding energies of H, O and small molecules on Ru, Rh and Ir, derived from measurements, the mean absolute error was 0.33 eV (29% of the mean size) in rev-vdW-DF2, 0.49 (43%) in r²SCAN+rVV10, 0.33 (29%) in optB88-vdW and 0.29 (25%) in RPBE. In rev-vdW-DF2, all of them were too strong. RPBE's error is mostly that of NH₃ and two alkanes, which it binds too weakly or not at all. In rev-vdW-DF2, 7 differences between them of over 0.2 eV (0.61 on average) were 25% off, and 100% had the right sign. So rev-vdW-DF2 missed our pass mark (0.2 eV and 25%, with differences under 50% off and 85% right in sign). Trends between faces are barely tested. No measured case had a halogen, a precursor or a large ligand, or was on Mo or a compound.", "A random 75 early fragments were searched again, about three times as hard and from another seed. In rev-vdW-DF2 that found a state over 0.1 eV lower (3% of a mean formation energy) in 6 of them, by at most 0.8 eV. The larger ones among them had had about 50 to 65 starts on PET-MAD, where later ones have 112."], "first_starts_that_became_something_else_on_PET-MAD": {"SiI2* + I*": 28, "SiI* + 2 I*": 11}, "run_times": ["a search for a fragment's poses with the learned potential PET-MAD (100 atoms): 583 s on 16 vCPUs (Intel Xeon).", "relaxations with a learned potential, and not DFT (100 atoms): 6 s on one shared H100.", "rev-vdW-DF2 relaxation of a slab, 6 runs (96 to 100 atoms): 34 to 525 s each on 16 vCPUs (AMD EPYC, Intel Xeon).", "rev-vdW-DF2 single point on a slab, with a search for lower electronic states, 2 runs (96 atoms): 20 to 224 s each on 16 vCPUs (AMD EPYC).", "r²SCAN+rVV10 single point on a slab, with a search for lower electronic states (96 atoms): 98 s on 16 vCPUs (AMD EPYC).", "optB88-vdW single point on a slab, with a search for lower electronic states (96 atoms): 34 s on 16 vCPUs (AMD EPYC).", "RPBE single point on a slab, with a search for lower electronic states (96 atoms): 19 s on 16 vCPUs (AMD EPYC)."]}